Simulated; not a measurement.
{"material": "Pt₃Sn(111) on Ti-ended TiB₂(0001) (aluminium diboride structure)", "family": "metal films on borides", "design": {"metal": "Pt3Sn(111)", "substrate": "TiB2(0001):Ti"}, "interface": "Pt₃Sn(111) on Ti-ended TiB₂(0001) (aluminium diboride structure)", "metal_structure": "L1₂", "model": "A clean film on a clean face, at 0 K. It is strained to a common cell with at least six of its atoms to a layer, and never to a smaller one or a multiple of that, even where the two lattices match, so it usually meets the face at many different sites. The work of adhesion is the work to part them, or twice the metal's surface energy if that is less. The contact angle follows from it by the Young–Dupré equation.", "method": "r²SCAN+rVV10 with PAW at 450 eV, in the DFT code. The learned potential PET-MAD searched for the face's reconstruction and the film's placing, and DFT relaxed the lowest that it found, with the ceramic's lower half held and the film's outer layers rigid. There is no dipole correction. Each material's crystal and surface energy, and an insulator's band edges, were calculated once beforehand, and aren't among this design's timed runs.", "check_against_measurements": {"summary": "The work of adhesion was compared with published wetting, mostly read at second hand (Samsonov 1973, Passerone 2006 and 2007, and others). Nearly all is of liquid drops, whose works were divided by 0.78, the median ratio of the liquids' measured tensions to the calculated surface energies. On 18 pairs, changes were 1.21 J/m² off, against 1.36 for predicting none. All 18 were calculated to wet fully, though 13 were measured at over 90°, perhaps on oxidised faces. Each value is then twice the metal's surface energy, whatever the substrate. With one disputed pair, Cu on TiB₂, the method is no better than predicting no change. The height is unchecked. Those pairs are all on TiB₂, ZrB₂ and HfB₂, so the other borides are unchecked, as are films of Sb, Bi and compounds.", "properties": {"work of adhesion": {"bar": "missed, with an error in a change of 1.21 J/m² where at most 0.45 was allowed, and 55% of signs right where 80% were needed", "least_change_taken_as_resolved": "1.3 J/m²"}}}, "warnings": ["The film is perfectly ordered, and none of its elements is let gather at a face. Its contact angle is only formal."], "caution": "Some of these results are doubtful; see the notes after them.", "work_of_adhesion_J_per_m2": 3.42, "work_to_part_J_per_m2": 5.12, "work_to_part_before_sides_relax_J_per_m2": 5.75, "work_to_part_by_PET_MAD_J_per_m2": 4.58, "given_back_as_sides_relax_J_per_m2": {"film": 0.61, "ceramic": 0.02}, "contact_angle_degrees": 0, "metal_surface_energy_J_per_m2": 1.71, "ceramic_surface_energy_mean_of_both_faces_J_per_m2": 4.68, "first_layer_above_highest_ceramic_atom_angstrom": 2.3, "first_layer_to_nearest_ceramic_atom": {"Pt–Ti": {"least_angstrom": 2.48, "mean_angstrom": 2.55, "film_atoms": 12, "film_atoms_near_the_least": 12, "near_means_within_angstrom": 0.35}, "Pt–B": {"least_angstrom": 3.71, "mean_angstrom": 3.83, "film_atoms": 12, "film_atoms_near_the_least": 12, "near_means_within_angstrom": 0.35}, "Sn–Ti": {"least_angstrom": 2.84, "mean_angstrom": 2.98, "film_atoms": 4, "film_atoms_near_the_least": 4, "near_means_within_angstrom": 0.35}, "Sn–B": {"least_angstrom": 4.23, "mean_angstrom": 4.35, "film_atoms": 4, "film_atoms_near_the_least": 3, "near_means_within_angstrom": 0.35}}, "in_the_top_angstrom_of_a_cell_of_the_bare_face": "1 Ti", "area_angstrom2": 102.9, "film_principal_strains": [-0.039, -0.039], "angle_as_laid_between_film_shortest_in_plane_bond_and_face_shortest_repeat_degrees": 13.9, "k_mesh": [3, 3, 1], "crystals": ["Pt₃Sn is indexed in Pm-3m, with a = 4.010 Å, as DFT relaxed it. It started from the Crystallography Open Database's entry 1523555, which PET-MAD relaxed first."], "structure_relaxed_by_PET_MAD": {"cell_angstrom": [[-10.579, 2.618, 0.0], [-7.556, -7.853, 0.0], [0.0, 0.0, 28.641]], "elements": ["Ti", "Ti", "Ti", "Ti", "Ti", "Ti", "Ti", "Ti", "Ti", "Ti", "Ti", "Ti", "Ti", "B", "B", "B", "B", "B", "B", "B", "B", "B", "B", "B", "B", "B", "B", "B", "B", "B", "B", "B", "B", "B", "B", "B", "B", "B", "B", "Ti", "Ti", "Ti", "Ti", "Ti", "Ti", "Ti", "Ti", "Ti", "Ti", "Ti", "Ti", "Ti", "B", "B", "B", "B", "B", "B", "B", "B", "B", "B", "B", "B", "B", "B", "B", "B", "B", "B", "B", "B", "B", "B", "B", "B", "B", "B", "Ti", "Ti", "Ti", "Ti", "Ti", "Ti", "Ti", "Ti", "Ti", "Ti", "Ti", "Ti", "Ti", "B", "B", "B", "B", "B", "B", "B", "B", "B", "B", "B", "B", "B", "B", "B", "B", "B", "B", "B", "B", "B", "B", "B", "B", "B", "B", "Pt", "Pt", "Pt", "Pt", "Pt", "Pt", "Pt", "Pt", "Pt", "Pt", "Pt", "Pt", "Sn", "Sn", "Sn", "Sn", "Pt", "Pt", "Pt", "Pt", "Pt", "Pt", "Pt", "Pt", "Pt", "Pt", "Pt", "Pt", "Sn", "Sn", "Sn", "Sn", "Pt", "Pt", "Pt", "Pt", "Pt", "Pt", "Pt", "Pt", "Pt", "Pt", "Pt", "Pt", "Sn", "Sn", "Sn", "Sn", "Pt", "Pt", "Pt", "Pt", "Pt", "Pt", "Pt", "Pt", "Pt", "Pt", "Pt", "Pt", "Sn", "Sn", "Sn", "Sn"], "positions_angstrom": [[-15.161, -5.181, 13.448], [-13.607, -2.642, 13.422], [-12.127, -0.069, 13.457], [-12.06, -5.234, 13.432], [-10.528, -2.689, 13.471], [-9.091, 0.026, 13.48], [-9.047, -5.272, 13.43], [-7.455, -2.6, 13.469], [-6.018, 0.079, 13.432], [-6.032, -5.226, 13.426], [-4.515, -2.607, 13.432], [-3.037, 0.017, 13.42], [-10.64, 2.602, 13.432], [-7.567, 0.89, 11.894], [-13.604, -4.36, 11.878], [-12.078, -1.769, 11.892], [-4.533, 0.89, 11.85], [-10.557, -4.369, 11.864], [-9.047, -1.745, 11.917], [-9.073, -6.991, 11.851], [-7.539, -4.357, 11.886], [-6.03, -1.724, 11.881], [-16.641, -4.361, 11.876], [-4.53, -4.362, 11.871], [-3.025, -1.754, 11.875], [-10.59, 0.855, 11.893], [-13.609, -6.087, 11.877], [-12.076, -3.502, 11.88], [-10.572, -0.892, 11.914], [-10.573, -6.108, 11.869], [-9.038, -3.492, 11.897], [-7.548, -0.855, 11.907], [-7.558, -6.112, 11.873], [-6.027, -3.48, 11.862], [-4.531, -0.86, 11.876], [-15.122, -3.487, 11.852], [-13.599, -0.888, 11.859], [-1.523, -0.892, 11.88], [-9.086, 1.745, 11.889], [-15.119, -5.234, 10.264], [-13.595, -2.62, 10.261], [-12.085, -0.01, 10.268], [-12.089, -5.23, 10.259], [-10.567, -2.617, 10.274], [-9.069, -0.003, 10.283], [-9.06, -5.231, 10.261], [-7.552, -2.609, 10.271], [-6.05, 0.008, 10.267], [-6.047, -5.233, 10.26], [-4.531, -2.613, 10.26], [-3.022, -0.003, 10.258], [-0.003, -0.007, 10.265], [-7.556, 0.872, 8.652], [-13.601, -4.363, 8.652], [-12.09, -1.745, 8.652], [-4.534, 0.872, 8.652], [-10.579, -4.363, 8.652], [-9.068, -1.745, 8.652], [-9.068, -6.98, 8.652], [-7.556, -4.363, 8.652], [-6.045, -1.745, 8.652], [-16.624, -4.363, 8.652], [-4.534, -4.363, 8.652], [-3.022, -1.745, 8.652], [-10.579, 0.872, 8.652], [-13.601, -6.108, 8.652], [-12.09, -3.49, 8.652], [-10.579, -0.872, 8.652], [-10.579, -6.108, 8.652], [-9.068, -3.49, 8.652], [-7.556, -0.872, 8.652], [-7.556, -6.108, 8.652], [-6.045, -3.49, 8.652], [-4.534, -0.872, 8.652], [-15.113, -3.49, 8.652], [-13.601, -0.872, 8.652], [-1.511, -0.872, 8.652], [-9.068, 1.745, 8.652], [-15.113, -5.235, 6.996], [-13.601, -2.618, 6.996], [-12.09, 0.0, 6.996], [-12.09, -5.235, 6.996], [-10.579, -2.618, 6.996], [-9.068, -0.0, 6.996], [-9.068, -5.235, 6.996], [-7.556, -2.618, 6.996], [-6.045, 0.0, 6.996], [-6.045, -5.235, 6.996], [-4.534, -2.618, 6.996], [-3.022, 0.0, 6.996], [0.0, 0.0, 6.996], [-7.556, 0.872, 5.5], [-13.601, -4.363, 5.5], [-12.09, -1.745, 5.5], [-4.534, 0.872, 5.5], [-10.579, -4.363, 5.5], [-9.068, -1.745, 5.5], [-9.068, -6.98, 5.5], [-7.556, -4.363, 5.5], [-6.045, -1.745, 5.5], [-16.624, -4.363, 5.5], [-4.534, -4.363, 5.5], [-3.022, -1.745, 5.5], [-10.579, 0.872, 5.5], [-13.601, -6.108, 5.5], [-12.09, -3.49, 5.5], [-10.579, -0.873, 5.5], [-10.579, -6.108, 5.5], [-9.068, -3.49, 5.5], [-7.556, -0.873, 5.5], [-7.556, -6.108, 5.5], [-6.045, -3.49, 5.5], [-4.534, -0.873, 5.5], [-15.113, -3.49, 5.5], [-13.601, -0.873, 5.5], [-1.511, -0.873, 5.5], [-9.068, 1.745, 5.5], [-19.8, -4.564, 15.576], [-23.81, -8.758, 15.594], [-25.066, -3.542, 15.67], [-29.097, -7.133, 15.828], [-18.973, -7.092, 15.698], [-22.76, -11.216, 15.576], [-24.464, -6.198, 15.681], [-28.419, -9.842, 15.603], [-17.045, -5.261, 15.673], [-21.102, -9.058, 15.578], [-22.524, -4.174, 15.58], [-26.548, -7.97, 15.767], [-21.737, -6.612, 16.103], [-25.616, -10.554, 16.113], [-27.022, -5.331, 16.32], [-30.889, -9.232, 16.117], [-22.892, -5.554, 18.338], [-26.707, -9.486, 18.365], [-17.608, -6.833, 18.455], [-21.412, -10.784, 18.358], [-22.144, -8.172, 18.324], [-18.362, -4.239, 18.338], [-27.458, -6.879, 18.462], [-23.66, -2.946, 18.32], [-20.242, -6.191, 18.317], [-24.04, -10.12, 18.321], [-25.514, -4.91, 18.454], [-29.343, -8.824, 18.354], [-24.795, -7.536, 18.373], [-21.02, -3.589, 18.384], [-19.522, -8.804, 18.39], [-15.71, -4.89, 18.374], [-20.623, -7.744, 20.826], [-24.402, -11.67, 20.826], [-25.913, -6.435, 20.826], [-29.691, -10.361, 20.826], [-21.379, -5.126, 20.826], [-25.157, -9.052, 20.826], [-26.668, -3.817, 20.826], [-30.446, -7.744, 20.826], [-23.268, -7.089, 20.826], [-27.046, -11.016, 20.826], [-28.558, -5.78, 20.826], [-32.336, -9.707, 20.826], [-18.734, -5.78, 20.826], [-22.512, -9.707, 20.826], [-24.024, -4.472, 20.826], [-27.802, -8.398, 20.826], [-19.868, -4.69, 23.141], [-23.646, -8.616, 23.141], [-25.157, -3.381, 23.141], [-28.935, -7.308, 23.141], [-19.112, -7.307, 23.141], [-22.89, -11.234, 23.141], [-24.402, -5.999, 23.141], [-28.18, -9.925, 23.141], [-17.223, -5.344, 23.141], [-21.001, -9.271, 23.141], [-22.512, -4.036, 23.141], [-26.29, -7.962, 23.141], [-21.757, -6.653, 23.141], [-25.535, -10.579, 23.141], [-27.046, -5.344, 23.141], [-30.824, -9.271, 23.141]]}, "structure_relaxed_by_DFT": {"cell_angstrom": [[-10.579, 2.618, 0.0], [-7.556, -7.853, 0.0], [0.0, 0.0, 28.641]], "elements": ["Ti", "Ti", "Ti", "Ti", "Ti", "Ti", "Ti", "Ti", "Ti", "Ti", "Ti", "Ti", "Ti", "B", "B", "B", "B", "B", "B", "B", "B", "B", "B", "B", "B", "B", "B", "B", "B", "B", "B", "B", "B", "B", "B", "B", "B", "B", "B", "Ti", "Ti", "Ti", "Ti", "Ti", "Ti", "Ti", "Ti", "Ti", "Ti", "Ti", "Ti", "Ti", "B", "B", "B", "B", "B", "B", "B", "B", "B", "B", "B", "B", "B", "B", "B", "B", "B", "B", "B", "B", "B", "B", "B", "B", "B", "B", "Ti", "Ti", "Ti", "Ti", "Ti", "Ti", "Ti", "Ti", "Ti", "Ti", "Ti", "Ti", "Ti", "B", "B", "B", "B", "B", "B", "B", "B", "B", "B", "B", "B", "B", "B", "B", "B", "B", "B", "B", "B", "B", "B", "B", "B", "B", "B", "Pt", "Pt", "Pt", "Pt", "Pt", "Pt", "Pt", "Pt", "Pt", "Pt", "Pt", "Pt", "Sn", "Sn", "Sn", "Sn", "Pt", "Pt", "Pt", "Pt", "Pt", "Pt", "Pt", "Pt", "Pt", "Pt", "Pt", "Pt", "Sn", "Sn", "Sn", "Sn", "Pt", "Pt", "Pt", "Pt", "Pt", "Pt", "Pt", "Pt", "Pt", "Pt", "Pt", "Pt", "Sn", "Sn", "Sn", "Sn", "Pt", "Pt", "Pt", "Pt", "Pt", "Pt", "Pt", "Pt", "Pt", "Pt", "Pt", "Pt", "Sn", "Sn", "Sn", "Sn"], "positions_angstrom": [[-15.155, -5.182, 13.429], [-13.608, -2.631, 13.407], [-12.136, -0.057, 13.44], [-12.065, -5.25, 13.416], [-10.555, -2.682, 13.445], [-9.098, 0.036, 13.465], [-9.063, -5.265, 13.416], [-7.467, -2.612, 13.444], [-6.017, 0.064, 13.425], [-6.024, -5.235, 13.41], [-4.533, -2.612, 13.417], [-3.031, 0.025, 13.41], [-10.633, 2.617, 13.422], [-7.565, 0.88, 11.897], [-13.604, -4.363, 11.88], [-12.084, -1.76, 11.889], [-4.534, 0.884, 11.857], [-10.564, -4.368, 11.869], [-9.06, -1.743, 11.917], [-9.072, -6.987, 11.857], [-7.546, -4.358, 11.888], [-6.038, -1.731, 11.88], [-16.635, -4.362, 11.875], [-4.532, -4.363, 11.869], [-3.024, -1.751, 11.875], [-10.587, 0.864, 11.895], [-13.609, -6.096, 11.88], [-12.082, -3.498, 11.881], [-10.577, -0.881, 11.906], [-10.575, -6.107, 11.865], [-9.049, -3.49, 11.898], [-7.557, -0.863, 11.909], [-7.558, -6.109, 11.876], [-6.033, -3.484, 11.863], [-4.533, -0.864, 11.881], [-15.118, -3.488, 11.854], [-13.603, -0.882, 11.864], [-1.52, -0.886, 11.886], [-9.078, 1.745, 11.888], [-15.115, -5.236, 10.27], [-13.597, -2.619, 10.266], [-12.089, -0.004, 10.274], [-12.091, -5.234, 10.265], [-10.572, -2.619, 10.278], [-9.068, -0.003, 10.29], [-9.063, -5.232, 10.266], [-7.556, -2.614, 10.278], [-6.048, 0.005, 10.272], [-6.046, -5.236, 10.265], [-4.534, -2.614, 10.265], [-3.022, -0.003, 10.264], [-0.003, -0.004, 10.27], [-7.556, 0.872, 8.652], [-13.601, -4.363, 8.652], [-12.09, -1.745, 8.652], [-4.534, 0.872, 8.652], [-10.579, -4.363, 8.652], [-9.068, -1.745, 8.652], [-9.068, -6.98, 8.652], [-7.556, -4.363, 8.652], [-6.045, -1.745, 8.652], [-16.624, -4.363, 8.652], [-4.534, -4.363, 8.652], [-3.022, -1.745, 8.652], [-10.579, 0.872, 8.652], [-13.601, -6.108, 8.652], [-12.09, -3.49, 8.652], [-10.579, -0.872, 8.652], [-10.579, -6.108, 8.652], [-9.068, -3.49, 8.652], [-7.556, -0.872, 8.652], [-7.556, -6.108, 8.652], [-6.045, -3.49, 8.652], [-4.534, -0.872, 8.652], [-15.113, -3.49, 8.652], [-13.601, -0.872, 8.652], [-1.511, -0.872, 8.652], [-9.068, 1.745, 8.652], [-15.113, -5.235, 6.996], [-13.601, -2.618, 6.996], [-12.09, 0.0, 6.996], [-12.09, -5.235, 6.996], [-10.579, -2.618, 6.996], [-9.068, 0.0, 6.996], [-9.068, -5.235, 6.996], [-7.556, -2.618, 6.996], [-6.045, 0.0, 6.996], [-6.045, -5.235, 6.996], [-4.534, -2.618, 6.996], [-3.022, 0.0, 6.996], [0.0, 0.0, 6.996], [-7.556, 0.872, 5.5], [-13.601, -4.363, 5.5], [-12.09, -1.745, 5.5], [-4.534, 0.872, 5.5], [-10.579, -4.363, 5.5], [-9.068, -1.745, 5.5], [-9.068, -6.98, 5.5], [-7.556, -4.363, 5.5], [-6.045, -1.745, 5.5], [-16.624, -4.363, 5.5], [-4.534, -4.363, 5.5], [-3.022, -1.745, 5.5], [-10.579, 0.872, 5.5], [-13.601, -6.108, 5.5], [-12.09, -3.49, 5.5], [-10.579, -0.873, 5.5], [-10.579, -6.108, 5.5], [-9.068, -3.49, 5.5], [-7.556, -0.873, 5.5], [-7.556, -6.108, 5.5], [-6.045, -3.49, 5.5], [-4.534, -0.873, 5.5], [-15.113, -3.49, 5.5], [-13.601, -0.873, 5.5], [-1.511, -0.873, 5.5], [-9.068, 1.745, 5.5], [-19.804, -4.614, 15.575], [-23.78, -8.746, 15.57], [-25.098, -3.531, 15.664], [-29.049, -7.188, 15.794], [-18.992, -7.151, 15.7], [-22.802, -11.231, 15.557], [-24.416, -6.154, 15.693], [-28.374, -9.843, 15.593], [-17.105, -5.29, 15.678], [-21.081, -9.108, 15.582], [-22.535, -4.146, 15.559], [-26.493, -7.968, 15.758], [-21.727, -6.625, 16.052], [-25.617, -10.561, 16.063], [-27.024, -5.347, 16.292], [-30.89, -9.236, 16.054], [-22.898, -5.545, 18.326], [-26.711, -9.474, 18.363], [-17.624, -6.823, 18.434], [-21.417, -10.773, 18.33], [-22.162, -8.17, 18.329], [-18.381, -4.237, 18.32], [-27.467, -6.885, 18.462], [-23.672, -2.941, 18.303], [-20.249, -6.194, 18.33], [-24.042, -10.126, 18.318], [-25.51, -4.9, 18.441], [-29.346, -8.824, 18.343], [-24.801, -7.536, 18.308], [-21.029, -3.582, 18.28], [-19.535, -8.803, 18.321], [-15.719, -4.881, 18.318], [-20.636, -7.724, 20.809], [-24.414, -11.65, 20.809], [-25.925, -6.415, 20.809], [-29.704, -10.341, 20.809], [-21.392, -5.106, 20.809], [-25.17, -9.032, 20.809], [-26.681, -3.797, 20.809], [-30.459, -7.724, 20.809], [-23.281, -7.069, 20.809], [-27.059, -10.996, 20.809], [-28.57, -5.76, 20.809], [-32.348, -9.687, 20.809], [-18.747, -5.76, 20.809], [-22.525, -9.687, 20.809], [-24.036, -4.452, 20.809], [-27.815, -8.378, 20.809], [-19.88, -4.67, 23.124], [-23.658, -8.596, 23.124], [-25.17, -3.361, 23.124], [-28.948, -7.288, 23.124], [-19.125, -7.287, 23.124], [-22.903, -11.214, 23.124], [-24.414, -5.979, 23.124], [-28.192, -9.905, 23.124], [-17.236, -5.324, 23.124], [-21.014, -9.251, 23.124], [-22.525, -4.016, 23.124], [-26.303, -7.942, 23.124], [-21.77, -6.633, 23.124], [-25.548, -10.559, 23.124], [-27.059, -5.324, 23.124], [-30.837, -9.251, 23.124]]}, "work_of_adhesion_is_capped": "The calculated work to part is larger than the metal's own work of cohesion, so the work of adhesion is the latter. The work to part is the interface's, and a margin of under about 0.1 J/m² doesn't settle which would break first.", "notes_on_the_results": {"known_limit": "The work to part is the strained film's, while the metal's surface energy is the unstrained one. The contact angle, the cap on the work of adhesion and any interface energy therefore mix the two, and may be biased where the strain changes the film's area by over 5%, as it does in this cell. The size of that bias wasn't calculated. "}, "run_times": ["search of a film's placings with PET-MAD (181 atoms): 140 s on 16 vCPUs (AMD EPYC).", "r²SCAN+rVV10 relaxation of a slab, 5 runs (64 to 181 atoms): 57 to 2,362 s each on 16 vCPUs (AMD EPYC, Intel Xeon)."]}